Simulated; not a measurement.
{"formula": "ScFe2Si2", "space_group": "I4/mmm", "property": "Bader charges", "method": {"name": "r²SCAN, with Bader's analysis of the density", "program": "our DFT code", "known_error": "In our tests on over 100 crystals, our DFT code's and VASP's mean charges of an element differed by 0.01 e in the median, and by about 0.3 e at most, in perchlorates, where our DFT code's match a calculation with all the electrons."}, "notes": ["A Bader charge is not an oxidation state: in a salt it's usually smaller, and in an alloy it also counts how the atoms share the space.", "Our own script averages the atoms' charges, and gives any maximum of the density on a bond between two like atoms of a non-metal or metalloid to those atoms.", "Electrons between the atoms, as in an electride, count as an atom's unless the density has a maximum there.", "The remaining notes are on the crystal's structure and ground state.", "r²SCAN puts the magnetic metals Cr, Fe and Co too low in energy beside many of their compounds, so one that has been made can seem unstable, most of all where that element is among its competing phases.", "r²SCAN can give a metal moments that are too large, or that the real one lacks, and can choose the wrong order."], "structure": {"cell": {"a": 3.705, "c": 10.472}, "sites": [["Sc", "2a", 0, 0, 0], ["Fe", "4d", 0, 0.5, 0.25], ["Si", "4e", 0, 0, 0.3903]], "relaxed_in": "r²SCAN", "starting_structure": "a calculated one from the Alexandria database"}, "values": {"mean_charges_e": {"Sc": 1.58, "Fe": 0.02, "Si": -0.82}, "mean_basin_volumes_Å3": {"Sc": 10.9, "Fe": 12.9, "Si": 17.6}}, "ground_state": {"method": "r²SCAN", "program": "our DFT code", "energy_above_hull_meV_per_atom": 30, "magnetic_order": "ferromagnetic"}, "notes_on_the_results": {"notes": ["The remaining notes are on the crystal's structure and ground state.", "The crystal lies 30 meV per atom above another structure of this formula, a measured one (COD 8104171) in space group Pbcm."]}, "run_times": {"this_property": ["Our DFT code, r²SCAN single point with Bader charges (5 atoms, 1,200 k-points, spin-polarised): 60 s on 4 vCPUs (Intel Xeon)."]}}